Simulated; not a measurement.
{"formula": "V2Rh2Pd", "space_group": "P4/mbm", "property": "plasma frequency and Fermi velocity", "method": {"name": "r²SCAN", "program": "The DFT code and BoltzTraP2 26.3.1", "known_error": "In our tests on 28 metals, its plasma frequencies missed the measured ones by 13% in the median and were mostly too high, most of all in the magnets Fe and FeSn, at 1.7 and 2.6 times the measured."}, "notes": ["BoltzTraP2 interpolated the bands from 850 irreducible k-points. The sums over the Fermi surface are at 300 K, without spin–orbit coupling. The plasma frequency is Drude's, unscreened. All electrons are taken to have one mean free path λ, which isn't calculated. Correlations that make electrons heavier are left out.", "These are the figures of the magnetic order that is given, and can change much with that order."], "caution": "The crystal's structure or ground state is in some doubt; see the notes after the results.", "structure": {"cell": {"a": 7.145, "c": 2.781}, "sites": [["V", "4g", 0.165, 0.665, 0], ["Rh", "4h", 0.3661, 0.8661, 0.5], ["Pd", "2b", 0, 0, 0.5]], "relaxed_in": "r²SCAN", "starting_structure": "a calculated one from the Alexandria database"}, "values": {"plasma_frequency_eV": 2.86, "rms_fermi_velocity_1e5_m_per_s": 2.6, "resistivity_times_mean_free_path_1e-16_ohm_m2": 18.0, "lowest_plasma_frequency_eV": 2.1, "highest_plasma_frequency_eV": 3.98, "resistivity_times_mean_free_path_along_best_axis_1e-16_ohm_m2": 9.49, "resistivity_times_mean_free_path_along_worst_axis_1e-16_ohm_m2": 32.5}, "ground_state": {"method": "r²SCAN", "program": "dft", "energy_above_hull_meV_per_atom": 104, "magnetic_order": "antiferromagnetic", "kind_of_order_is_decided_in_this_method": false}, "notes_on_the_results": {"notes": ["The plasma frequency is 2.10 eV in the ab plane and 3.98 along c, with a root mean square of 2.86. On their own k-mesh, these sums have 0.66 states per eV and atom at the Fermi level.", "The resistivity times λ is 32.5 × 10⁻¹⁶ Ω m² in the ab plane and 9.49 along c, with a harmonic mean of 18.0.", "The remaining notes are on the crystal's structure and ground state.", "The magnetic order is undecided, since the lowest states are too close to rank with confidence. Only some starts reach its moments, and DFT often gives such a metal moments that the real one lacks, so this one's may not be real."]}, "run_times": {"this_property": ["r²SCAN single point with band energies, 14 runs (20 atoms, 324 k-points, spin-polarised): from 87 s (bands at 65 k-points) to 4.5 min (bands at 160 k-points) on 16 vCPUs (Intel Xeon), summing to 39 min.", "BoltzTraP2, band interpolation and Boltzmann transport, 4 runs (20 atoms, 50 bands): from 6 s (65 irreducible k-points) to 11 s (850 irreducible k-points) on 4 vCPUs (AMD EPYC), summing to 32 s.", "Together these used 10 vCPU-hours."]}}